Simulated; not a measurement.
{"formula": "La3Al5O12", "space_group": "Ia-3d", "property": "electronic permittivity and Born charges", "method": {"name": "HSE06 perturbation theory, with the ions held, on the structure from r²SCAN", "program": "dft", "known_error": "In our tests of HSE06 on 19 crystals without moments, the electronic permittivity was typically 2% from the measured one, and at worst 35% too low."}, "notes": ["The indices and the reflectance, at normal incidence, hold well below the gap and above the vibrations, and the polarisability is by Clausius and Mossotti's relation.", "Tensors have x along a and y in the plane of a and b, and a Born tensor is that of the atom at its site's listed position, with a row for each direction of the field. An element's sites are numbered in the structure's order.", "The structure's stability wasn't tested in HSE06.", "The remaining notes are on the crystal's structure and ground state.", "The gap in r²SCAN is typically 20 to 30% too narrow, by our tests."], "structure": {"cell": {"a": 12.4}, "sites": [["La", "24c", 0.125, 0, 0.25], ["Al", "16a", 0, 0, 0], ["Al", "24d", 0.375, 0, 0.25], ["O", "96h", 0.0343, 0.0447, 0.6471]], "relaxed_in": "r²SCAN", "starting_structure": "a calculated one from the Materials Project"}, "values": {"electronic_permittivity": 3.43, "refractive_index": 1.85, "principal_refractive_indices": [1.852, 1.852, 1.852], "birefringence": 0.0, "reflectance_below_the_gap": 0.089, "electronic_polarisability_Å3_per_formula_unit": 25.5, "electronic_permittivity_tensor": [[3.43, 0, 0], [0, 3.43, 0], [0, 0, 3.43]], "born_charges_e": [{"site": "La", "mean": 3.9, "tensor": [[4.2, 0, 0], [0, 3.74, -0.16], [0, -0.16, 3.74]]}, {"site": "Al1", "mean": 3.11, "tensor": [[3.11, 0.09, 0.25], [0.25, 3.11, 0.09], [0.09, 0.25, 3.11]]}, {"site": "Al2", "mean": 2.73, "tensor": [[3.16, 0, 0], [0, 2.51, 0.11], [0, -0.11, 2.51]]}, {"site": "O", "mean": -2.17, "tensor": [[-2.22, 0.01, 0.03], [0.03, -2.02, 0.2], [0.03, 0.13, -2.28]]}]}, "ground_state": {"method": "r²SCAN", "program": "dft", "energy_above_hull_meV_per_atom": 70, "magnetic_order": "none"}, "run_times": {"this_property": ["HSE06 single point (80 atoms, 2×2×2 k-mesh): 37 s on 16 vCPUs (AMD EPYC).", "HSE06 DFPT permittivity and Born charges with their ground state (80 atoms, 2×2×2 k-mesh, further k-points of its own for the field's response): 2.3 min on 32 vCPUs (AMD EPYC).", "Together these used 85 vCPU-minutes."]}}